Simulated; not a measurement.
{"formula": "Rb4OsO4", "space_group": "I4/m", "property": "Bader charges", "method": {"name": "r²SCAN, with Bader's analysis of the density", "program": "our DFT code", "known_error": "In our tests on over 100 crystals, our DFT code's and VASP's mean charges of an element differed by 0.01 e in the median, and by about 0.3 e at most, in perchlorates, where our DFT code's match a calculation with all the electrons."}, "notes": ["A Bader charge is not an oxidation state: in a salt it's usually smaller, and in an alloy it also counts how the atoms share the space.", "Our own script averages the atoms' charges, and gives any maximum of the density on a bond between two like atoms of a non-metal or metalloid to those atoms.", "The values leave out spin–orbit coupling.", "The remaining notes are on the crystal's structure and ground state.", "With spin–orbit coupling a gap in r²SCAN is usually too narrow, so it needn't be nearer the real one than the gap without.", "The magnetic orders were compared without spin–orbit coupling, which is strong on Os, and can change which is lowest.", "r²SCAN can choose the wrong magnetic order, or give one to a crystal that really has none."], "caution": "The crystal's structure or ground state is in some doubt; see the notes after the results.", "structure": {"cell": {"a": 8.12, "c": 5.68}, "sites": [["Rb", "8h", 0.2067, 0.4071, 0], ["Os", "2a", 0, 0, 0], ["O", "8h", 0.0709, 0.777, 0]], "relaxed_in": "r²SCAN", "starting_structure": "a calculated one from the Alexandria database"}, "values": {"mean_charges_e": {"Rb": 0.82, "Os": 1.52, "O": -1.2}, "mean_basin_volumes_Å3": {"Rb": 25.3, "Os": 21.8, "O": 16.0}}, "ground_state": {"method": "r²SCAN", "program": "our DFT code", "energy_above_hull_meV_per_atom": 0, "magnetic_order": "antiferromagnetic"}, "notes_on_the_results": {"notes": ["The remaining notes are on the crystal's structure and ground state.", "Without a U, the gap in r²SCAN of a compound with moments on an open d shell can be several times too narrow."]}, "run_times": {"this_property": ["Our DFT code, r²SCAN single point with Bader charges (18 atoms, 128 k-points, spin-polarised): 53 s on 16 vCPUs (Intel Xeon)."]}}